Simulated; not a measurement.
{"formula": "Ge2SeS", "space_group": "Pmc2_1", "property": "point defect", "of": {"defect": "interstitial S"}, "method": {"name": "r²SCAN+rVV10 supercell at one k-point, searched from several starting structures in PBEsol, corrected for its size, and set against HSE06's band edges", "program": "VASP 6.6.1, with our DFT code for the band edges and the permittivity, and pydefect 0.10.1 for the correction", "known_error": "This sort of defect wasn't checked systematically, but donors' levels deeper than 0.1 eV were 0.4 eV from measured ones on average, and anion vacancies' 0.6 eV; formation energies were 0.5 eV off for Schottky and Frenkel pairs, nearly all in halides, and a like calculation of neutral oxygen vacancies was 0.8 eV off."}, "notes": ["Charges from 0 to −2 were calculated, in a supercell of 48 atoms whose images lie 9.7 Å apart. There, at one mean-value k-point, away from Γ, VASP relaxed nine defect structures with PBEsol, and then, with r²SCAN+rVV10, the best at each charge that the defect held. A relaxation stops, often at its first step in the second functional, once it is predicted to gain under 4 meV more in the first or 8 meV in the second, and that gain is counted. One that runs out of steps may have up to 50 meV left. The size correction (after Kumagai and Oba) uses a static permittivity of 17 to 22 by axis.", "Only its likeliest places were calculated, so a lower one may have been missed. Only the nearest neighbours are listed, so longer bonds may be left out.", "The remaining notes are on the crystal's structure and ground state.", "The gap in r²SCAN+rVV10 is typically 20 to 30% too narrow, by our tests."], "caution": "Some of these results are doubtful; see the notes after them.", "values": {"stable_charges": null, "transition_levels": null, "formation_energy_with_fermi_level_at_valence_band_top_eV": null, "formation_energy_with_fermi_level_in_mid_gap_eV": null}, "structure": {"cell": {"a": 3.703, "b": 4.499, "c": 10.748}, "sites": [["Ge", "2a", 0, 0.1086, 0], ["Ge", "2b", 0.5, 0.3558, 0.2485], ["Se", "2a", 0, 0.2617, 0.7685], ["S", "2b", 0.5, 0.2392, 0.4682]], "relaxed_in": "r²SCAN+rVV10", "starting_structure": "a calculated one from the Materials Project"}, "ground_state": {"method": "r²SCAN+rVV10", "program": "our DFT code", "energy_above_hull_meV_per_atom": 31, "magnetic_order": "none"}, "notes_on_the_results": {"notes": ["The band edges are HSE06's, by our DFT code, 1.6 eV apart. Aligned by the mean electrostatic potential, HSE06's valence-band top lies 0.11 eV below r²SCAN+rVV10's, and its conduction-band bottom 0.21 eV above r²SCAN+rVV10's, whose gap is 1.24 eV with the supercell's settings. Unless it is said below, a deep level stays put while those edges move, so its depth changes by that edge's shift.", "The defect's levels aren't settled, since at a charge of −2 the whole cell rearranged. Started from the same rearrangement, the perfect supercell gains nothing that matters in PBEsol, so the rearrangement is the defect's own, and reaches too far for this cell.", "The study goes on without counting those runs of the defect, so none of the numbers below is settled. As the Fermi level rises through the gap, the defect's charge goes from 0 to −2. (0/−2) isn't settled: at a charge of −1, the search for a trapped hole found only one that has at most a quarter of its orbital on any one atom, and whose depth this method can't give. Such a carrier can still be a small polaron that one atom shares with its neighbours. By r²SCAN or r²SCAN+rVV10, with the self-interaction taken out, most that we examined had over two thirds of their orbital on seven atoms. Whatever that state's energy, the charges 0 and −2 cross 1.26 eV above the valence-band top and 0.29 eV below the conduction-band bottom. The charge of 0 may not be stable at all, since the state at a charge of −1 may lie lower.", "At a charge of −2, it has 3 Ge at 2.26 to 2.71 Å, and 2 Ge atoms have moved 1.0 to 1.3 Å off their sites. At a charge of 0, it has 1 S at 2.01 Å, and one S atom has moved 1.0 Å away from it.", "Formation energy, not settled: 1.81 eV with the Fermi level in mid-gap (1.81 eV at the valence-band top and 1.22 eV at the conduction-band bottom), under the conditions of growth that favour the defect most, with a chemical potential, counted from the element at 0 K, of −0.60 eV for S, in equilibrium with solid GeS₂ from the Materials Project and solid GeSe from Alexandria. These energies put the crystal 31 meV per atom above its competing phases of other formulas, so it is taken as level with them, which narrows the chemical potentials' range or fixes them.", "At a charge of −2 at least one starting structure didn't settle, or rearranged the whole cell, and is left out. No run was made at a positive charge, since the search stops where PBEsol shows no level of the defect's own for more holes, so such a state isn't ruled out.", "These further numbers aren't settled. A state at a charge of −1 isn't counted, since a carrier might trap itself more deeply. Another state at a charge of −2 isn't counted, since the whole cell rearranged. If they are counted, then by r²SCAN+rVV10's own states, at 0, −1 and −2, the metastable (−1/−2) lies 0.35 eV above the valence-band top, and (0/−2) lies 0.46 eV below the conduction-band bottom. At a charge of −1 the search for a trapped hole found one that is bound by 0.74 eV, but only 18% of it lies on its leading atom. The distortion that traps the hole costs 0.29 eV, so that its light would peak at 0.53 eV."]}, "run_times": {"this_property": ["Our DFT code, r²SCAN single point, 2 runs (8 atoms): 10 s (60 k-points) and 10 s (210 k-points) on 4 vCPUs (Intel Xeon 6975P-C).", "Our DFT code, r²SCAN single point with band energies, 5 runs (8 atoms): from 6 s (60 k-points, bands at 10 k-points) to 17 s (60 k-points, bands at 84 k-points) on 4 vCPUs, summing to 50 s.", "Our DFT code, HSE06 single point with band energies (8 atoms, 96 k-points, bands at 4 k-points): 69 s on 16 vCPUs (AMD EPYC).", "Our DFT code, r²SCAN DFPT Γ-point phonons, permittivity and Born charges with their ground state (8 atoms, 120 k-points, 360-point k-mesh for the density and further k-points of its own for the field's response): 1.8 min on 16 vCPUs (AMD EPYC).", "pydefect, finite-size charge corrections, 15 runs: 2 to 6 s each on 4 vCPUs, summing to 48 s.", "Its runs, timed or not, include those on the perfect crystal, and any on an element, but not those behind its hull of competing phases."]}}